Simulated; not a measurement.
{"material": "amorphous SiO₂/largely crystalline HfO₂ with an oxide layer of 50% Tc and 50% Y, at 3.6×10¹⁴ cations/cm²", "family": "thinner and thicker dipole layers between amorphous silica and largely crystalline hafnia", "design": {"dopant": "Tc", "codopant": "Y", "share": 50, "cations": 4}, "added_cations_1e14_per_cm2": {"Tc": 1.81, "Y": 1.81}, "method": "Learned potentials made this structure. NEP89 quenched the two films, and PET-MAD relaxed them, and then, with every mass set to 25 u, melted the middle of the stack at 5000 K, held it at 3200 K for 4.5 ps, cooled it to 1400 K in 9 ps and then to 100 K, and relaxed it. r²SCAN at 500 eV (PAW, Γ point, dipole correction) then relaxed it for up to 12 steps, towards 0.12 eV/Å. Atoms tagged 0 stayed where the potentials put them, and those tagged 2 moved as one body. The undoped stacks' and crystalline oxides' values were calculated beforehand in the DFT code, with the same PAW files. A threshold shift is the vacuum step of a blank, which is the same stack with a layer of HfO₂, less this stack's. In trials with Tc alone, at eight cations a cell, no chain of bonds joined the silica to the hafnia in 8 of 11 cells. The shift of such a cell is that of two separate faces with the oxide between them, and not of a bonded gate stack. The blank's layer has as many cations as this one. What HSE06 adds to the blank is taken from a blank with eight. No cell was tested for whether bonds still join the silica to the hafnia.", "check_against_measurements": "At this dose the method failed its check. With La, Al and Y, mean shifts from the blank were 0.165 V off, where predicting no shift gives 0.166, though the three came out in the measured order. From the stack with no layer, which wasn't the check's zero, they were 0.05 V off. The measured values were interpolated or scaled from other doses, and the other elements and quantities are unchecked at this one. No measured shift was compared for Tc. Measured with Y alone, in other stacks: −0.14 V for 0.1 nm of its oxide, and −0.22 V for 0.7 nm (Zheng et al., IEEE Transactions on Electron Devices, 2022).", "limits": "There is no silicon channel, gate metal or fixed charge, and the layer was put at the interface by hand. The potentials have no explicit long-range electrostatics. PET-MAD's energies favour large dipoles more than r²SCAN's do, so it probably exaggerates differences between layers. The slab's free faces can set its gap. The melt's height is fixed by an assumed volume for each oxide, which the added thickness mostly repeats.", "note": "This is one small glass. Its step scatters from glass to glass by 0.6 to 1.2 V, depending on the layer, so only the mean of many is a prediction. A state's shares are as the DFT code divides it among the atoms, and another division would give other shares.", "zero_of_the_shifts": "The blank only adds HfO₂ to HfO₂, which should shift nothing, yet its vacuum step lies 0.21 ± 0.05 V from that of the stack with no layer, for an unknown cause. So the zero of these shifts is unsure by about that much, and those from the blank were mostly more negative than the measured ones.", "threshold_shift_of_all_cells_V": {"mean": -0.266, "standard_error": 0.083, "cells": 114, "mean_from_the_stack_with_no_layer": -0.044}, "r2SCAN": {"vacuum_step_hafnia_less_silica_eV": -1.846, "slab_gap_eV": 1.558, "highest_filled_state_shares": {"Si": 0.0, "O": 0.95, "Hf": 0.04, "Tc": 0.01, "Y": 0.0}, "lowest_empty_state_shares": {"Si": 0.0, "O": 0.47, "Hf": 0.02, "Tc": 0.5, "Y": 0.0}, "threshold_shift_V": 0.508, "largest_force_left_eV_per_angstrom": 0.082, "dopants": {"Tc": {"effective_coordination_number": 4.01, "oxygen_bond_angstrom": 1.742, "share_of_its_oxygens_on_Si": 0.0, "share_of_its_oxygens_on_Hf": 0.62}, "Y": {"effective_coordination_number": 6.81, "oxygen_bond_angstrom": 2.381, "share_of_its_oxygens_on_Si": 0.2, "share_of_its_oxygens_on_Hf": 0.73}}, "Si_O_Si_bridges": 45, "oxygens_on_one_Si": 6, "O_O_bonds": 0}, "structure_from_the_learned_potentials": {"cell_angstrom": [10.5, 10.5, 29.0], "elements": "Si O O O O Si Si O O O Si O Si O O Si Si O Si Si O O O O O O O Si O O Si O O O O O O O Si O Si Si O O Si O Si O O O O Si O O O O Si O O O Si O O Si O O Si O O Si Si Si O O O O Hf O O Hf Hf O O O O O Hf O O O O O Hf O O O Hf O O O O O O Hf O O Hf Hf Hf O O O O O Hf O O Hf Hf Hf O O Hf O O Hf O O O O Hf Hf O O Hf O Hf O Hf Hf O Hf Hf O O O O O O Tc O O O Y Y O O Tc", "tags": "11111010010010001101010101001101001111001001101010010010000111100101101111211121121112111212112221221111212212122111111222222121212211222212222211111111111111", "positions_angstrom": [[8.47, 1.225, 14.228], [7.032, 6.926, 12.811], [2.892, 8.814, 10.952], [8.969, 8.493, 12.718], [9.273, 2.442, 13.539], [1.683, 9.349, 6.063], [9.543, 6.061, 9.638], [3.358, 4.165, 8.659], [4.925, 0.256, 5.82], [9.16, 6.43, 11.138], [9.61, 0.079, 6.247], [5.833, 0.377, 8.287], [3.488, 1.952, 11.584], [0.012, 7.313, 8.939], [5.95, 8.423, 5.491], [5.747, 9.278, 8.557], [9.019, 3.035, 9.773], [2.941, 3.407, 12.052], [7.364, 8.308, 6.335], [5.722, 0.506, 13.227], [2.105, 6.207, 7.906], [0.317, 3.904, 12.265], [8.967, 1.576, 6.069], [9.546, 10.498, 14.303], [4.511, 8.769, 7.612], [5.367, 8.716, 10.021], [7.072, 8.589, 7.919], [4.584, 9.181, 6.018], [9.958, 2.013, 10.701], [2.445, 0.792, 11.981], [1.116, 0.447, 8.368], [4.88, 1.522, 12.294], [8.209, 4.13, 6.759], [3.106, 8.949, 5.34], [9.393, 6.026, 13.73], [1.901, 5.692, 13.073], [7.27, 0.95, 13.199], [5.784, 9.494, 12.676], [8.014, 2.541, 6.991], [8.266, 6.064, 8.66], [8.636, 6.908, 12.605], [0.682, 6.831, 7.535], [0.907, 7.991, 6.456], [0.788, 9.489, 12.406], [5.776, 7.925, 13.139], [1.533, 2.036, 8.353], [10.163, 9.214, 13.508], [8.243, 2.182, 8.563], [1.696, 5.163, 10.461], [2.145, 10.183, 7.375], [6.48, 2.259, 6.584], [1.825, 9.974, 11.277], [10.131, 0.107, 7.805], [10.202, 5.732, 6.879], [5.023, 5.733, 15.52], [7.892, 6.78, 6.166], [8.597, 5.654, 7.11], [3.987, 2.076, 7.393], [8.492, 9.428, 5.928], [9.875, 4.412, 9.403], [1.766, 4.547, 11.981], [3.789, 6.546, 9.817], [8.253, 3.537, 11.186], [5.31, 1.259, 7.025], [0.48, 10.253, 5.369], [3.636, 1.94, 9.973], [3.064, 2.584, 8.591], [1.177, 10.358, 9.857], [4.612, 7.306, 12.191], [2.675, 5.5, 9.226], [4.156, 7.835, 10.723], [9.562, 2.945, 12.041], [0.057, 5.344, 20.027], [5.681, 6.282, 18.06], [1.948, 9.338, 21.846], [0.211, 10.06, 19.986], [7.003, 5.962, 16.344], [5.583, 8.023, 14.751], [8.946, 9.338, 21.845], [1.963, 9.729, 19.014], [1.256, 2.965, 16.938], [3.698, 9.012, 23.659], [2.98, 6.143, 17.178], [5.233, 0.497, 14.814], [8.563, 9.775, 17.543], [1.944, 1.365, 21.645], [8.049, 3.014, 17.047], [8.164, 5.115, 17.828], [3.922, 5.338, 19.967], [5.447, 4.086, 21.845], [5.37, 1.013, 17.203], [8.948, 4.09, 21.848], [5.32, 7.664, 19.528], [6.797, 2.663, 18.65], [3.697, 1.319, 23.599], [0.196, 6.571, 23.61], [3.699, 10.451, 22.128], [7.493, 4.236, 15.599], [7.197, 6.57, 23.604], [1.948, 4.09, 21.843], [9.846, 7.714, 18.784], [7.297, 0.177, 20.065], [3.204, 8.074, 19.403], [5.597, 0.933, 19.31], [0.2, 3.76, 23.658], [7.433, 7.818, 19.741], [5.447, 7.865, 23.235], [0.196, 10.453, 22.129], [5.524, 4.353, 19.072], [7.196, 3.76, 23.66], [4.898, 3.555, 17.061], [0.196, 9.013, 23.658], [8.945, 1.366, 21.648], [2.934, 2.033, 15.86], [0.658, 5.982, 14.651], [2.678, 7.274, 14.814], [4.278, 8.469, 16.775], [8.771, 9.397, 19.431], [8.791, 6.137, 19.485], [8.946, 7.866, 23.236], [8.948, 6.617, 21.651], [3.698, 6.57, 23.607], [5.446, 2.614, 23.234], [5.445, 1.365, 21.648], [0.197, 1.32, 23.601], [2.514, 2.321, 19.817], [7.195, 9.011, 23.659], [4.396, 2.701, 19.565], [5.445, 6.613, 21.651], [7.861, 1.441, 15.716], [8.947, 2.614, 23.234], [1.946, 7.867, 23.239], [9.917, 2.637, 17.354], [7.053, 5.135, 20.103], [0.197, 5.205, 22.136], [5.448, 9.336, 21.843], [3.698, 5.203, 22.134], [7.198, 1.318, 23.606], [10.005, 8.269, 16.692], [7.198, 5.202, 22.133], [1.946, 6.617, 21.654], [1.947, 2.614, 23.231], [7.198, 10.452, 22.132], [3.697, 3.76, 23.659], [7.956, 7.67, 16.193], [1.87, 1.253, 18.325], [1.076, 4.2, 15.472], [5.625, 9.412, 18.63], [1.192, 9.167, 17.357], [4.66, 2.215, 15.915], [1.914, 3.847, 18.596], [0.267, 6.477, 16.603], [3.612, 0.318, 19.978], [1.948, 6.126, 19.211], [6.433, 9.57, 16.398], [0.178, 8.244, 14.704], [5.168, 3.021, 14.548], [3.88, 6.997, 15.978]]}, "structure_after_r2SCAN": {"cell_angstrom": [10.5, 10.5, 29.0], "elements": "Si O O O O Si Si O O O Si O Si O O Si Si O Si Si O O O O O O O Si O O Si O O O O O O O Si O Si Si O O Si O Si O O O O Si O O O O Si O O O Si O O Si O O Si O O Si Si Si O O O O Hf O O Hf Hf O O O O O Hf O O O O O Hf O O O Hf O O O O O O Hf O O Hf Hf Hf O O O O O Hf O O Hf Hf Hf O O Hf O O Hf O O O O Hf Hf O O Hf O Hf O Hf Hf O Hf Hf O O O O O O Tc O O O Y Y O O Tc", "tags": "11111010010010001101010101001101001111001001101010010010000111100101101111211121121112111212112221221111212212122111111222222121212211222212222211111111111111", "positions_angstrom": [[8.51, 1.188, 14.14], [7.141, 6.746, 12.76], [2.916, 8.828, 11.111], [9.009, 8.38, 12.621], [9.521, 2.231, 13.457], [1.683, 9.349, 6.063], [9.576, 6.014, 9.593], [3.358, 4.165, 8.659], [4.925, 0.256, 5.82], [9.274, 6.284, 11.127], [9.61, 0.079, 6.247], [5.833, 0.377, 8.287], [3.545, 1.94, 11.539], [0.012, 7.313, 8.939], [5.95, 8.423, 5.491], [5.747, 9.278, 8.557], [9.078, 2.996, 9.747], [3.08, 3.423, 12.015], [7.364, 8.308, 6.335], [5.85, 0.454, 13.082], [2.105, 6.207, 7.906], [0.454, 3.819, 12.268], [8.967, 1.576, 6.069], [9.384, 10.314, 14.325], [4.511, 8.769, 7.612], [5.344, 8.733, 10.025], [7.072, 8.589, 7.919], [4.584, 9.181, 6.018], [10.093, 1.982, 10.599], [2.448, 0.848, 11.976], [1.116, 0.447, 8.368], [4.944, 1.382, 12.133], [8.209, 4.13, 6.759], [3.106, 8.949, 5.34], [9.527, 5.995, 13.738], [1.999, 5.736, 12.945], [7.352, 1.029, 13.04], [6.05, 9.413, 12.637], [8.014, 2.541, 6.991], [8.266, 6.064, 8.66], [8.752, 6.782, 12.565], [0.682, 6.831, 7.535], [0.907, 7.991, 6.456], [0.688, 9.657, 12.332], [5.962, 7.842, 13.06], [1.533, 2.036, 8.353], [10.138, 9.182, 13.415], [8.243, 2.182, 8.563], [1.68, 5.105, 10.42], [2.145, 10.183, 7.375], [6.48, 2.259, 6.584], [1.842, 10.02, 11.282], [10.131, 0.107, 7.805], [10.202, 5.732, 6.879], [5.116, 5.685, 15.211], [7.892, 6.78, 6.166], [8.597, 5.654, 7.11], [3.987, 2.076, 7.393], [8.492, 9.428, 5.928], [9.887, 4.374, 9.325], [1.859, 4.518, 11.936], [3.741, 6.57, 9.863], [8.38, 3.448, 11.208], [5.31, 1.259, 7.025], [0.48, 10.253, 5.369], [3.652, 1.912, 9.938], [3.064, 2.584, 8.591], [1.247, 10.317, 9.83], [4.722, 7.298, 12.182], [2.675, 5.5, 9.226], [4.158, 7.85, 10.757], [9.726, 2.846, 11.983], [0.104, 5.489, 19.746], [5.803, 6.431, 17.665], [2.028, 9.532, 21.562], [0.296, 10.263, 19.722], [7.121, 6.095, 15.911], [5.894, 7.898, 14.698], [9.026, 9.532, 21.561], [2.068, 9.903, 18.779], [1.386, 2.999, 16.709], [3.778, 9.206, 23.375], [3.188, 6.125, 16.976], [5.329, 0.459, 14.651], [8.678, 9.89, 17.326], [2.023, 1.559, 21.361], [8.169, 3.185, 16.812], [8.25, 5.236, 17.516], [4.06, 5.583, 19.639], [5.527, 4.28, 21.561], [5.418, 1.083, 16.992], [9.028, 4.284, 21.564], [5.38, 7.742, 19.248], [6.866, 2.822, 18.369], [3.776, 1.513, 23.315], [0.276, 6.765, 23.326], [3.778, 10.645, 21.844], [7.591, 4.306, 15.301], [7.277, 6.764, 23.32], [2.028, 4.284, 21.559], [9.985, 7.879, 18.594], [7.386, 0.345, 19.789], [3.267, 8.229, 19.113], [5.673, 1.092, 19.066], [0.28, 3.954, 23.374], [7.515, 7.955, 19.437], [5.527, 8.059, 22.951], [0.276, 10.647, 21.845], [5.608, 4.523, 18.732], [7.276, 3.954, 23.376], [4.959, 3.596, 16.748], [0.276, 9.207, 23.374], [9.025, 1.56, 21.364], [3.031, 2.06, 15.547], [0.864, 6.08, 14.562], [2.848, 7.33, 14.662], [4.425, 8.534, 16.524], [8.865, 9.546, 19.213], [8.855, 6.288, 19.171], [9.026, 8.06, 22.952], [9.028, 6.811, 21.367], [3.778, 6.764, 23.323], [5.526, 2.808, 22.95], [5.524, 1.559, 21.364], [0.276, 1.514, 23.317], [2.608, 2.521, 19.563], [7.275, 9.205, 23.375], [4.48, 2.896, 19.296], [5.525, 6.807, 21.367], [7.871, 1.522, 15.583], [9.027, 2.808, 22.95], [2.026, 8.061, 22.955], [10.031, 2.716, 17.067], [7.097, 5.326, 19.802], [0.277, 5.399, 21.852], [5.528, 9.53, 21.559], [3.778, 5.397, 21.85], [7.278, 1.513, 23.322], [10.161, 8.409, 16.523], [7.278, 5.396, 21.849], [2.026, 6.811, 21.37], [2.027, 2.809, 22.947], [7.278, 10.647, 21.848], [3.777, 3.955, 23.375], [8.198, 7.746, 16.014], [2.022, 1.408, 18.076], [1.264, 4.304, 15.312], [5.691, 9.536, 18.426], [1.3, 9.413, 17.108], [4.755, 2.23, 15.65], [1.966, 3.985, 18.344], [0.59, 6.64, 16.574], [3.707, 0.498, 19.728], [1.94, 6.309, 18.83], [6.576, 9.638, 16.281], [0.323, 8.248, 14.542], [5.321, 2.96, 14.264], [4.074, 7.002, 15.792]]}, "run_times": ["melt and quench of 2 cells with the learned potential PET-MAD, 64 runs (158 atoms): 2,080 to 5,128 s each on 4 vCPUs (AMD EPYC, Intel Xeon).", "r²SCAN relaxation, 128 runs (158 atoms): 125 to 677 s each on 16 vCPUs (AMD EPYC, Intel Xeon).", "HSE06 single point, 3 runs (158 atoms): 720 to 1,061 s each on 16 vCPUs (AMD EPYC)."]}